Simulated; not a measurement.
{"formula": "C9H24Cl2N2O", "space_group": "P-1", "property": "electric field gradients and quadrupole couplings", "method": {"name": "r²SCAN+rVV10", "program": "dft", "known_error": "In our tests on 74 crystals, 83 quadrupole couplings of various elements lay typically 10% from the measured ones, and within 25% four times in five, though small ones can be far off."}, "notes": ["The gradients are for atoms at rest. Vzz is the tensor's principal value of largest size. A coupling is the size of eQVzz/h, for the isotope's tabulated quadrupole moment Q (Stone, IAEA, INDC(NDS)-0833, 2021). A site's number counts its element's sites in the structure's order.", "Our tests had no ²H, and no ¹⁴N in a molecule. Where water or a CH₃, NH₃ or NH₄ group turns, a measured coupling is an average, and can be far smaller.", "The remaining notes are on the crystal's structure and ground state.", "In a crystal of molecules, the gap in r²SCAN+rVV10 was typically 35 to 45% narrower than by G₀W₀ in our tests."], "caution": "Some of these results are doubtful; see the notes after them.", "values": {"sites": {"C1": {"Vzz_1e21_V_per_m2": 3.67, "asymmetry": 0.34}, "C2": {"Vzz_1e21_V_per_m2": 0.78, "asymmetry": 0.24}, "C3": {"Vzz_1e21_V_per_m2": 3.79, "asymmetry": 0.19}, "C4": {"Vzz_1e21_V_per_m2": 3.62, "asymmetry": 0.29}, "C5": {"Vzz_1e21_V_per_m2": 3.18, "asymmetry": 0.23}, "C6": {"Vzz_1e21_V_per_m2": 0.94, "asymmetry": 0.47}, "C7": {"Vzz_1e21_V_per_m2": 0.81, "asymmetry": 0.09}, "C8": {"Vzz_1e21_V_per_m2": 0.78, "asymmetry": 0.24}, "C9": {"Vzz_1e21_V_per_m2": 3.7, "asymmetry": 0.13}, "H1": {"Vzz_1e21_V_per_m2": 2.75, "asymmetry": 0.03, "isotope": "2H", "quadrupole_coupling_size_MHz": 0.19, "highest_NQR_line_MHz": 0.144}, "H2": {"Vzz_1e21_V_per_m2": 2.73, "asymmetry": 0.03, "isotope": "2H", "quadrupole_coupling_size_MHz": 0.189, "highest_NQR_line_MHz": 0.143}, "H3": {"Vzz_1e21_V_per_m2": 2.54, "asymmetry": 0.08, "isotope": "2H", "quadrupole_coupling_size_MHz": 0.175, "highest_NQR_line_MHz": 0.135}, "H4": {"Vzz_1e21_V_per_m2": 2.58, "asymmetry": 0.08, "isotope": "2H", "quadrupole_coupling_size_MHz": 0.178, "highest_NQR_line_MHz": 0.137}, "H5": {"Vzz_1e21_V_per_m2": 2.58, "asymmetry": 0.08, "isotope": "2H", "quadrupole_coupling_size_MHz": 0.178, "highest_NQR_line_MHz": 0.137}, "H6": {"Vzz_1e21_V_per_m2": 2.29, "asymmetry": 0.05, "isotope": "2H", "quadrupole_coupling_size_MHz": 0.158, "highest_NQR_line_MHz": 0.12}, "H7": {"Vzz_1e21_V_per_m2": 2.75, "asymmetry": 0.04, "isotope": "2H", "quadrupole_coupling_size_MHz": 0.19, "highest_NQR_line_MHz": 0.144}, "H8": {"Vzz_1e21_V_per_m2": 2.41, "asymmetry": 0.07, "isotope": "2H", "quadrupole_coupling_size_MHz": 0.166, "highest_NQR_line_MHz": 0.127}, "H9": {"Vzz_1e21_V_per_m2": 2.63, "asymmetry": 0.07, "isotope": "2H", "quadrupole_coupling_size_MHz": 0.182, "highest_NQR_line_MHz": 0.139}, "H10": {"Vzz_1e21_V_per_m2": 2.75, "asymmetry": 0.03, "isotope": "2H", "quadrupole_coupling_size_MHz": 0.19, "highest_NQR_line_MHz": 0.144}, "H11": {"Vzz_1e21_V_per_m2": 2.79, "asymmetry": 0.03, "isotope": "2H", "quadrupole_coupling_size_MHz": 0.193, "highest_NQR_line_MHz": 0.146}, "H12": {"Vzz_1e21_V_per_m2": 2.84, "asymmetry": 0.03, "isotope": "2H", "quadrupole_coupling_size_MHz": 0.196, "highest_NQR_line_MHz": 0.148}, "H13": {"Vzz_1e21_V_per_m2": 2.61, "asymmetry": 0.05, "isotope": "2H", "quadrupole_coupling_size_MHz": 0.18, "highest_NQR_line_MHz": 0.137}, "H14": {"Vzz_1e21_V_per_m2": 2.67, "asymmetry": 0.03, "isotope": "2H", "quadrupole_coupling_size_MHz": 0.185, "highest_NQR_line_MHz": 0.14}, "H15": {"Vzz_1e21_V_per_m2": 2.78, "asymmetry": 0.03, "isotope": "2H", "quadrupole_coupling_size_MHz": 0.192, "highest_NQR_line_MHz": 0.145}, "H16": {"Vzz_1e21_V_per_m2": 3.53, "asymmetry": 0.15, "isotope": "2H", "quadrupole_coupling_size_MHz": 0.244, "highest_NQR_line_MHz": 0.192}, "H17": {"Vzz_1e21_V_per_m2": 2.48, "asymmetry": 0.03, "isotope": "2H", "quadrupole_coupling_size_MHz": 0.171, "highest_NQR_line_MHz": 0.13}, "H18": {"Vzz_1e21_V_per_m2": 2.82, "asymmetry": 0.03, "isotope": "2H", "quadrupole_coupling_size_MHz": 0.195, "highest_NQR_line_MHz": 0.148}, "H19": {"Vzz_1e21_V_per_m2": 2.8, "asymmetry": 0.03, "isotope": "2H", "quadrupole_coupling_size_MHz": 0.193, "highest_NQR_line_MHz": 0.146}, "H20": {"Vzz_1e21_V_per_m2": 2.84, "asymmetry": 0.03, "isotope": "2H", "quadrupole_coupling_size_MHz": 0.196, "highest_NQR_line_MHz": 0.148}, "H21": {"Vzz_1e21_V_per_m2": 2.75, "asymmetry": 0.02, "isotope": "2H", "quadrupole_coupling_size_MHz": 0.19, "highest_NQR_line_MHz": 0.144}, "H22": {"Vzz_1e21_V_per_m2": 2.64, "asymmetry": 0.06, "isotope": "2H", "quadrupole_coupling_size_MHz": 0.182, "highest_NQR_line_MHz": 0.14}, "H23": {"Vzz_1e21_V_per_m2": 2.64, "asymmetry": 0.02, "isotope": "2H", "quadrupole_coupling_size_MHz": 0.183, "highest_NQR_line_MHz": 0.138}, "H24": {"Vzz_1e21_V_per_m2": 2.27, "asymmetry": 0.05, "isotope": "2H", "quadrupole_coupling_size_MHz": 0.157, "highest_NQR_line_MHz": 0.119}, "O": {"Vzz_1e21_V_per_m2": -16.6, "asymmetry": 0.97, "isotope": "17O", "quadrupole_coupling_size_MHz": 10.3, "highest_NQR_line_MHz": 2.73}, "N1": {"Vzz_1e21_V_per_m2": 2.36, "asymmetry": 0.93, "isotope": "14N", "quadrupole_coupling_size_MHz": 1.16, "highest_NQR_line_MHz": 1.14}, "N2": {"Vzz_1e21_V_per_m2": 2.49, "asymmetry": 0.93, "isotope": "14N", "quadrupole_coupling_size_MHz": 1.23, "highest_NQR_line_MHz": 1.21}, "Cl1": {"Vzz_1e21_V_per_m2": 4.1, "asymmetry": 0.09, "Vzz_axis": "at 13° to the line to its nearest atom, an H", "isotope": "35Cl", "quadrupole_coupling_size_MHz": 8.1, "highest_NQR_line_MHz": 4.06}, "Cl2": {"Vzz_1e21_V_per_m2": 3.11, "asymmetry": 0.72, "Vzz_axis": "towards a neighbouring H", "isotope": "35Cl", "quadrupole_coupling_size_MHz": 6.14, "highest_NQR_line_MHz": 3.32}}}, "structure": {"cell": {"a": 6.129, "b": 9.804, "c": 11.227, "alpha": 84.61, "beta": 87.54, "gamma": 83.34}, "sites": [["C", "2i", 0.0056, 0.279, 0.0204], ["C", "2i", 0.1192, 0.7945, 0.6458], ["C", "2i", 0.1792, 0.7568, 0.7756], ["C", "2i", 0.1947, 0.2907, 0.8227], ["C", "2i", 0.2282, 0.2852, 0.9561], ["C", "2i", 0.2608, 0.4357, 0.5751], ["C", "2i", 0.3284, 0.8532, 0.819], ["C", "2i", 0.336, 0.1753, 0.5832], ["C", "2i", 0.4039, 0.3077, 0.623], ["H", "2i", 0.0113, 0.7242, 0.6162], ["H", "2i", 0.0371, 0.8998, 0.6343], ["H", "2i", 0.0797, 0.7987, 0.0163], ["H", "2i", 0.0944, 0.6211, 0.9904], ["H", "2i", 0.0814, 0.3811, 0.7945], ["H", "2i", 0.1126, 0.1389, 0.1617], ["H", "2i", 0.0879, 0.431, 0.6013], ["H", "2i", 0.1291, 0.3052, 0.1855], ["H", "2i", 0.1259, 0.1989, 0.801], ["H", "2i", 0.1646, 0.1633, 0.6083], ["H", "2i", 0.2467, 0.9586, 0.8151], ["H", "2i", 0.2688, 0.7889, 0.5894], ["H", "2i", 0.2566, 0.6504, 0.7883], ["H", "2i", 0.2747, 0.4451, 0.4775], ["H", "2i", 0.3144, 0.5275, 0.6076], ["H", "2i", 0.3483, 0.4133, 0.0585], ["H", "2i", 0.3361, 0.1907, 0.984], ["H", "2i", 0.3786, 0.8231, 0.9105], ["H", "2i", 0.3518, 0.1792, 0.4857], ["H", "2i", 0.4763, 0.8524, 0.7615], ["H", "2i", 0.4406, 0.0853, 0.6212], ["H", "2i", 0.4246, 0.6833, 0.4049], ["H", "2i", 0.477, 0.3861, 0.7798], ["H", "2i", 0.4789, 0.7842, 0.2142], ["O", "2i", 0.3299, 0.4043, 0.9735], ["N", "2i", 0.0316, 0.2392, 0.1504], ["N", "2i", 0.4086, 0.3003, 0.7575], ["Cl", "2i", 0.2298, 0.9351, 0.1777], ["Cl", "2i", 0.3004, 0.4522, 0.2459]], "relaxed_in": "r²SCAN+rVV10", "starting_structure": "a measured one from the Crystallography Open Database"}, "ground_state": {"method": "r²SCAN+rVV10", "program": "dft", "energy_above_hull_meV_per_atom": 89, "magnetic_order": "none"}, "notes_on_the_results": {"notes": ["By Löwdin's projections, Cl1's p orbital along the axis of Vzz holds 1.82 electrons, and the two across it 1.94 each on average; Cl2's p orbital along the axis of Vzz holds 1.84 electrons, and the two across it 1.92 each on average. These counts move charge from anions to cations, so they compare only between sites with like neighbours, and to about 0.03 electron. In our tests an imbalance of under 0.2 electron followed the gradient poorly.", "Where the asymmetry is near 1, Vzz's sign and axis say little.", "The remaining notes are on the crystal's structure and ground state.", "Its volume ends 5% smaller than in the measured structure from which it began. The calculation leaves out thermal and zero-point expansion."]}, "run_times": {"this_property": ["r²SCAN+rVV10 single point with electric field gradients (76 atoms, 60 k-points): 22 s on 16 vCPUs (AMD EPYC).", "r²SCAN+rVV10 single point (76 atoms, 60 k-points): 37 s on 16 vCPUs (AMD EPYC).", "Together these used 16 vCPU-minutes."]}}